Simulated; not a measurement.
{"formula": "YSc2Ga2", "space_group": "P4/mbm", "property": "Bader charges", "method": {"name": "r²SCAN, with Bader's analysis of the density", "program": "our DFT code", "known_error": "In our tests on over 100 crystals, our DFT code's and VASP's mean charges of an element differed by 0.01 e in the median, and by about 0.3 e at most, in perchlorates, where our DFT code's match a calculation with all the electrons."}, "notes": ["A Bader charge is not an oxidation state: in a salt it's usually smaller, and in an alloy it also counts how the atoms share the space.", "Our own script averages the atoms' charges, and gives any maximum of the density on a bond between two like atoms of a non-metal or metalloid to those atoms.", "Electrons between the atoms, as in an electride, count as an atom's unless the density has a maximum there."], "caution": "The crystal's structure or ground state is in some doubt; see the notes after the results.", "values": {"mean_charges_e": {"Y": 1.11, "Sc": 1.38, "Ga": -1.93}, "mean_basin_volumes_Å3": {"Y": 20.9, "Sc": 13.3, "Ga": 31.2}}, "structure": {"cell": {"a": 8.143, "c": 3.32}, "sites": [["Y", "2a", 0, 0, 0], ["Sc", "4h", 0.141, 0.641, 0.5], ["Ga", "4g", 0.3374, 0.8374, 0]], "relaxed_in": "r²SCAN", "starting_structure": "a calculated one from the Alexandria database"}, "ground_state": {"method": "r²SCAN", "program": "our DFT code", "energy_above_hull_meV_per_atom": 120, "magnetic_order": "ferromagnetic", "kind_of_order_is_decided_in_this_method": false}, "notes_on_the_results": {"notes": ["The remaining notes are on the crystal's structure and ground state.", "The magnetic order is undecided, since the lowest states are too close to rank with confidence. DFT often gives a metal weak moments that the real one lacks, so this one's may not be real."]}, "run_times": {"this_property": ["Our DFT code, r²SCAN single point with Bader charges (10 atoms, 400 k-points, spin-polarised): 27 s on 16 vCPUs (AMD EPYC)."]}}